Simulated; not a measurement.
{"series": "Ions by the loss of Cl from ScCl3L (L neutral), in the gas", "what_changes": "the ligand L", "about": "These values are gathered from the members' own records, and the series may have further members that aren't given here. A pair of members is compared in the methods that have both. The methods disagree on it if two put it in opposite orders, each by more than any stated margin, and it's otherwise too close to tell if one is within that margin. Signs are counted likewise. A percentage is null where the mean size is within the margin. Agreement between methods doesn't show that they're right.", "quantities": [{"quantity": "the threshold at 0 K of dissociative attachment, with the electron on what is lost, in eV"}, {"quantity": "the threshold at 0 K of dissociative ionisation, in eV", "methods_and_checks": ["A threshold is the least energy that an electron has to bring for the parts at rest, with no barrier or resonance calculated, and a negative one means that the step gives out energy. Single points in PySCF, in a triple-zeta basis with diffuse functions (quadruple zeta for CCSD(T)), on ωB97X-D3(BJ) structures, with a shared spin–orbit shift and, unless the value is vertical, zero-point energy. A member may never have been made. Each ion has the lowest form that any start reached. Other isomers weren't searched for, and may lie lower. The check that follows covers only the members that are marked as within it. On 16 measured thresholds of dissociative ionisation (of halomethanes, three hydrides and three carbonyls), ωB97M-V is off by a mean of 0.25 eV (2.1%), which passes the limit of 3% that was set beforehand, as do its trends."], "members": [{"member": "e⁻ + ScCl3(C2H4) → ScCl2(C2H4)⁺ + Cl + 2 e⁻ (L = C2H4, ethylene)", "ωB97M-V": 11.64, "PBE0-D3(BJ)": 11.57, "r²SCAN-D4": 11.63, "B2GP-PLYP-D3(BJ)": 11.67, "CCSD(T)": 11.71}, {"member": "e⁻ + ScCl3(CO) → ScCl2(CO)⁺ + Cl + 2 e⁻ (L = CO, carbonyl)", "ωB97M-V": 11.91, "PBE0-D3(BJ)": 11.85, "r²SCAN-D4": 11.88, "B2GP-PLYP-D3(BJ)": 11.94, "CCSD(T)": 11.99}, {"member": "e⁻ + ScCl3(PH3) → ScCl2(PH3)⁺ + Cl + 2 e⁻ (L = PH3, phosphine)", "ωB97M-V": 11.54, "PBE0-D3(BJ)": 11.46, "r²SCAN-D4": 11.5, "B2GP-PLYP-D3(BJ)": 11.57, "CCSD(T)": 11.62}, {"member": "e⁻ + ScCl3(PMe3) → ScCl2(PMe3)⁺ + Cl + 2 e⁻ (L = PMe3, trimethylphosphine)", "ωB97M-V": 11.18, "PBE0-D3(BJ)": 11.09, "r²SCAN-D4": 11.14, "B2GP-PLYP-D3(BJ)": 11.22}, {"member": "e⁻ + ScCl3(AsH3) → ScCl2(AsH3)⁺ + Cl + 2 e⁻ (L = AsH3, arsine)", "ωB97M-V": 11.56, "PBE0-D3(BJ)": 11.48, "r²SCAN-D4": 11.53, "B2GP-PLYP-D3(BJ)": 11.59, "CCSD(T)": 11.64}, {"member": "e⁻ + ScCl3(NHMe2) → ScCl2(NHMe2)⁺ + Cl + 2 e⁻ (L = NHMe2, dimethylamine)", "ωB97M-V": 11.34, "PBE0-D3(BJ)": 11.26, "r²SCAN-D4": 11.31, "B2GP-PLYP-D3(BJ)": 11.37, "CCSD(T)": 11.42}, {"member": "e⁻ + ScCl3(NMe3) → ScCl2(NMe3)⁺ + Cl + 2 e⁻ (L = NMe3, trimethylamine)", "ωB97M-V": 11.28, "PBE0-D3(BJ)": 11.18, "r²SCAN-D4": 11.24, "B2GP-PLYP-D3(BJ)": 11.3}, {"member": "e⁻ + ScCl3(py) → ScCl2(py)⁺ + Cl + 2 e⁻ (L = py, pyridine)", "ωB97M-V": 11.01, "PBE0-D3(BJ)": 10.93, "r²SCAN-D4": 11.01, "B2GP-PLYP-D3(BJ)": 11.03}, {"member": "e⁻ + ScCl3(NCMe) → ScCl2(NCMe)⁺ + Cl + 2 e⁻ (L = NCMe, acetonitrile)", "ωB97M-V": 11.03, "PBE0-D3(BJ)": 10.97, "r²SCAN-D4": 11.03, "B2GP-PLYP-D3(BJ)": 11.08, "CCSD(T)": 11.14}, {"member": "e⁻ + ScCl3(OH2) → ScCl2(OH2)⁺ + Cl + 2 e⁻ (L = OH2, aqua)", "ωB97M-V": 11.48, "PBE0-D3(BJ)": 11.43, "r²SCAN-D4": 11.47, "B2GP-PLYP-D3(BJ)": 11.51, "CCSD(T)": 11.58}, {"member": "e⁻ + ScCl3(OMe2) → ScCl2(OMe2)⁺ + Cl + 2 e⁻ (L = OMe2, dimethyl ether)", "ωB97M-V": 11.22, "PBE0-D3(BJ)": 11.16, "r²SCAN-D4": 11.23, "B2GP-PLYP-D3(BJ)": 11.23, "CCSD(T)": 11.32}, {"member": "e⁻ + ScCl3(thf) → ScCl2(thf)⁺ + Cl + 2 e⁻ (L = thf, tetrahydrofuran)", "ωB97M-V": 11.08, "PBE0-D3(BJ)": 11.01, "r²SCAN-D4": 11.06, "B2GP-PLYP-D3(BJ)": 11.09}, {"member": "e⁻ + ScCl3(SMe2) → ScCl2(SMe2)⁺ + Cl + 2 e⁻ (L = SMe2, dimethyl sulfide)", "ωB97M-V": 11.35, "PBE0-D3(BJ)": 11.26, "r²SCAN-D4": 11.3, "B2GP-PLYP-D3(BJ)": 11.37, "CCSD(T)": 11.43}], "agreement": {"margin": 0.05, "all methods": {"on_each_member's_sign": {"agree": 13, "disagree": 0}, "on_each_pair's_order": {"agree": 69, "disagree": 0, "too_close_to_tell": 9}}, "PBE0-D3(BJ) against ωB97M-V": {"on_each_member's_sign": {"agree": 13, "disagree": 0}, "on_each_pair's_order": {"agree": 70, "disagree": 0, "too_close_to_tell": 8}, "mean_difference": -0.0746, "mean_absolute_difference_as_percent_of_the_mean_size": 0.7, "mean_absolute_difference_in_changes_between_members_as_percent_of_their_mean_size": 5.5}, "r²SCAN-D4 against ωB97M-V": {"on_each_member's_sign": {"agree": 13, "disagree": 0}, "on_each_pair's_order": {"agree": 70, "disagree": 0, "too_close_to_tell": 8}, "mean_difference": -0.0223, "mean_absolute_difference_as_percent_of_the_mean_size": 0.2, "mean_absolute_difference_in_changes_between_members_as_percent_of_their_mean_size": 7.1}, "B2GP-PLYP-D3(BJ) against ωB97M-V": {"on_each_member's_sign": {"agree": 13, "disagree": 0}, "on_each_pair's_order": {"agree": 73, "disagree": 0, "too_close_to_tell": 5}, "mean_difference": 0.0269, "mean_absolute_difference_as_percent_of_the_mean_size": 0.2, "mean_absolute_difference_in_changes_between_members_as_percent_of_their_mean_size": 4.0}, "CCSD(T) against ωB97M-V": {"on_each_member's_sign": {"agree": 9, "disagree": 0}, "on_each_pair's_order": {"agree": 33, "disagree": 0, "too_close_to_tell": 3}, "mean_difference": 0.0867, "mean_absolute_difference_as_percent_of_the_mean_size": 0.8, "mean_absolute_difference_in_changes_between_members_as_percent_of_their_mean_size": 4.8}}}, {"quantity": "the threshold at 0 K of dissociative attachment, with the electron on what remains, in eV"}]}